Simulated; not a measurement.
{"formula": "SrCa(O2)2", "space_group": "C2/m", "property": "point defect", "of": {"defect": "O vacancy", "site": ["O", "4i", 0.1102, 0, 0.452]}, "method": {"name": "r²SCAN supercell at one k-point, searched from several starting structures in PBEsol, corrected for its size, and set against HSE06's band edges", "program": "VASP 6.6.1, with our DFT code for the band edges and the permittivity, and pydefect 0.10.1 for the correction", "known_error": "Seven anion vacancies' levels were 0.6 eV from measured ones on average; formation energies were 0.5 eV off for Schottky and Frenkel pairs, nearly all in halides, and a like calculation of neutral oxygen vacancies was 0.8 eV off."}, "notes": ["The remaining notes are on the crystal's structure and ground state.", "The gap in r²SCAN is typically 20 to 30% too narrow, by our tests."], "caution": "Some of these results are doubtful; see the notes after them.", "structure": {"cell": {"a": 6.164, "b": 4.777, "c": 5.591, "beta": 92.58}, "sites": [["Sr", "2a", 0, 0, 0], ["Ca", "2d", 0, 0.5, 0.5], ["O", "4i", 0.1102, 0, 0.452], ["O", "4i", 0.4127, 0, 0.0882]], "relaxed_in": "r²SCAN", "starting_structure": "a calculated one from the Open Quantum Materials Database"}, "values": {"stable_charges": null, "transition_levels": null, "formation_energy_with_fermi_level_at_valence_band_top_eV": null, "formation_energy_with_fermi_level_in_mid_gap_eV": null}, "ground_state": {"method": "r²SCAN", "program": "our DFT code", "energy_above_hull_meV_per_atom": 37, "magnetic_order": "none"}, "notes_on_the_results": {"notes": ["Charges from +2 to −2 were calculated, in a supercell of 54 atoms whose images lie 9.5 Å apart. There, at one mean-value k-point, away from Γ, VASP relaxed eight defect structures with PBEsol, and then, with r²SCAN, the best at each charge that the defect held. A relaxation stops, often at its first step in the second functional, once it is predicted to gain under 4 meV more in the first or 8 meV in the second, and that gain is counted. One that runs out of steps may have up to 50 meV left. The size correction (after Kumagai and Oba) uses a static permittivity of 8.8 to 13.1 by axis. Of two sites it is on the one that is lowest at a charge of 0, by 0.23 eV in PBEsol. Its other charges were started only there, and on another site its levels may differ.", "The band edges are HSE06's, by our DFT code, 4.4 eV apart. Aligned by the mean electrostatic potential, HSE06's valence-band top lies 0.79 eV below r²SCAN's, and its conduction-band bottom 0.71 eV above r²SCAN's, whose gap is 2.90 eV with the supercell's settings. Unless it is said below, a deep level stays put while those edges move, so its depth changes by that edge's shift.", "The defect's levels aren't settled, since at a charge of −2 the whole cell rearranged. Started from the same rearrangement, the perfect supercell gains nothing that matters in PBEsol, so the rearrangement is the defect's own, and reaches too far for this cell.", "The study goes on without counting those runs of the defect, so none of the numbers below is settled. That leaves no calculated state at a charge of −2, though one there may be stable. It may lie far lower, so any formation energy below may be far too high, and any charge beyond those that were calculated is a guess. Started from the distortion around one of the defect's states, the perfect supercell falls by 0.63 eV in PBEsol, and each state's energy may hold a gain of that kind. As the Fermi level rises through the gap, the defect's charge goes from 0 to −1. (0/−1) lies 1.81 eV above the valence-band top and 2.59 eV below the conduction-band bottom.", "At a charge of 0, its nearest O (at first 1.48 Å away) moves about 0.4 Å inwards. At a charge of −1, with one unpaired electron and 93% of the atoms' spin on two O, its nearest O (at first 1.48 Å away) moves about 0.35 Å inwards.", "Formation energy, not settled: −0.32 eV with the Fermi level in mid-gap (0.07 eV at the valence-band top and −2.52 eV at the conduction-band bottom), with a chemical potential, counted from the element at 0 K, of −0.04 eV for O, in equilibrium with solid CaO₂ from OQMD and solid CaO from the Materials Project. By these energies the crystal can't form from O₂ at 1000 K and 1 bar (−1.10 eV for O), so, of the growths that its competing phases allow, the one that needs the least of that gas is taken, whether or not it is the best. Where the energy is below zero, the defect would form until it had moved the Fermi level. These energies put the crystal 37 meV per atom above its competing phases of other formulas, so it is taken as level with them, which narrows the chemical potentials' range or fixes them.", "At a charge of 0 the defect can capture an electron from the conduction-band bottom, which frees 2.59 eV. Its luminescence isn't settled, since with the atoms held the charge of −1 didn't stay on the defect, so these numbers are only for information. The atoms then move, by 3.5 amu^½ Å in mass-weighted distance, and give 2.37 eV to phonons, so the emission peaks at 0.23 eV. Of that relaxation, 0.44 eV is the correction for the cell's size, mostly for the ions' polarisation beyond it. The motion and its forces are only those within the cell. By the forces that set off that motion, the phonons' mean energy is 36 meV, and so the Huang–Rhys factor is 66. That makes the band 0.69 eV wide at half its height in the cold, and 0.89 eV at 300 K. The two states' parabolas cross 0.01 eV up, which is the classical barrier to capture without light. Any error in HSE06's gap passes into these energies.", "At a charge of −2 at least one starting structure didn't settle, or rearranged the whole cell, and is left out.", "These further numbers aren't settled. A state at a charge of −2 isn't counted, since the whole cell rearranged. If it is counted, then by r²SCAN's own states, at 0, −1 and −2, (0/−2) lies 1.65 eV above the valence-band top. The formation energy in mid-gap is then −1.03 eV, under the conditions of growth that favour the defect most.", "The remaining notes are on the crystal's structure and ground state.", "Another structure of this formula, one from OQMD in space group C2, lies 19 meV per atom below the crystal."]}, "run_times": {"this_property": ["Our DFT code, r²SCAN single point (6 atoms, 100 k-points): 6 s on 4 vCPUs (Intel Xeon).", "Our DFT code, HSE06 single point with band energies (6 atoms, 108 k-points, bands at 3 k-points): 23 s on 16 vCPUs (AMD EPYC).", "Our DFT code, r²SCAN single point with band energies (6 atoms, 216 k-points, bands at 4 k-points): 9 s on 4 vCPUs (Intel Xeon).", "Our DFT code, r²SCAN DFPT Γ-point phonons, permittivity and Born charges with their ground state (6 atoms, 196 k-points, further k-points of its own for the field's response): 18 s on 16 vCPUs (Intel Xeon).", "pydefect, finite-size charge corrections, 11 runs: 2 to 3 s each on 4 vCPUs (AMD EPYC), summing to 23 s.", "Its runs, timed or not, include those on the perfect crystal, and any on an element, but not those behind its hull of competing phases."]}}